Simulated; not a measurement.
{"material": "amorphous SiO₂/largely crystalline HfO₂ with an oxide layer of 75% Ca and 25% Na", "family": "dipole layers between amorphous silica and largely crystalline hafnia", "design": {"dopant": "Ca", "codopant": "Na", "share": 25}, "added_cations_1e14_per_cm2": {"Ca": 5.44, "Na": 1.81}, "method": "Learned potentials made this structure. NEP89 quenched the two films, and PET-MAD relaxed them, and then, with every mass set to 25 u, melted the middle of the stack at 5000 K, held it at 3200 K for 4.5 ps, cooled it to 1400 K in 9 ps and then to 100 K, and relaxed it. r²SCAN at 500 eV (PAW, Γ point, dipole correction) then relaxed it for up to 12 steps, towards 0.12 eV/Å. Atoms tagged 0 stayed where the potentials put them, and those tagged 2 moved as one body. The undoped stacks' and crystalline oxides' values were calculated beforehand in the DFT code, with the same PAW files. A threshold shift is the vacuum step of a blank, which is the same stack with a layer of HfO₂, less this stack's.", "check_against_measurements": "This method missed its check: for six elements, differences between mean shifts were 0.32 V off, where 0.25 was allowed and predicting no change gives 0.44. That supports a large change's direction, and not its size. The other quantities are unchecked. No measured shift was compared for Ca. No measured shift was compared for Na.", "limits": "There is no silicon channel, gate metal or fixed charge, and the layer was put at the interface by hand. The potentials have no explicit long-range electrostatics. PET-MAD's energies favour large dipoles more than r²SCAN's do, so it probably exaggerates differences between layers. The slab's free faces can set its gap. The melt's height is fixed by an assumed volume for each oxide, which the added thickness mostly repeats.", "note": "This is one small glass. Its step scatters from glass to glass by 0.6 to 1.2 V, depending on the layer, so only the mean of many is a prediction. A state's shares are as the DFT code divides it among the atoms, and another division would give other shares.", "zero_of_the_shifts": "The blank only adds HfO₂ to HfO₂, which should shift nothing, yet its vacuum step lies 0.26 ± 0.05 V from that of the stack with no layer, for an unknown cause. So the zero of these shifts is unsure by about that much, and those from the blank were mostly more negative than the measured ones.", "threshold_shift_of_all_cells_V": {"mean": -1.138, "standard_error": 0.086, "cells": 128, "mean_from_the_stack_with_no_layer": -0.874}, "r2SCAN": {"vacuum_step_hafnia_less_silica_eV": 1.111, "slab_gap_eV": 2.771, "highest_filled_state_shares": {"O": 0.94, "Si": 0.0, "Hf": 0.03, "Na": 0.01, "Ca": 0.01}, "lowest_empty_state_shares": {"O": 0.62, "Si": 0.23, "Hf": 0.0, "Na": 0.01, "Ca": 0.13}, "threshold_shift_V": -1.845, "largest_force_left_eV_per_angstrom": 0.114, "dopants": {"Ca": {"effective_coordination_number": 4.69, "oxygen_bond_angstrom": 2.33, "share_of_its_oxygens_on_Si": 0.46, "share_of_its_oxygens_on_Hf": 0.54}, "Na": {"effective_coordination_number": 3.55, "oxygen_bond_angstrom": 2.467, "share_of_its_oxygens_on_Si": 0.86, "share_of_its_oxygens_on_Hf": 0.29}}, "Si_O_Si_bridges": 43, "oxygens_on_one_Si": 10, "O_O_bonds": 0}, "structure_from_the_learned_potentials": {"cell_angstrom": [10.5, 10.5, 29.0], "elements": "O O Si O O O O O O O Si O O O Si Si O O Si Si O O Si Si O O Si O Si Si O Si Si Si Si Si O Si Si O Si O Si O O O O O Si O O O O O O Si O O O O O O O Si O O Si O O O O O O Hf Hf Hf O O O Hf O O O O O Hf O O O Hf Hf Hf O O O Hf O O O O O Hf O O O O O O O Hf O O O O Hf O Hf O O Hf Hf O O O Hf O O O O O Hf O Hf Hf Hf Hf O Hf O O O Hf O Hf Na Ca O O O Ca O Na Ca O Ca Ca O O Ca", "tags": "101000101101001011110110100000111000111111111010111100001000001000010111221122212111221111121222212112122121221211111212211122222221111211122221111111111111111", "positions_angstrom": [[8.306, 9.244, 10.139], [10.096, 2.97, 6.326], [1.216, 9.565, 11.48], [10.276, 7.886, 8.449], [8.275, 9.634, 7.806], [0.673, 5.413, 7.568], [8.227, 4.254, 10.714], [6.567, 9.819, 5.661], [1.146, 6.224, 10.033], [10.479, 8.494, 11.885], [7.968, 6.648, 6.675], [6.104, 6.225, 13.788], [10.433, 0.871, 7.871], [6.603, 4.826, 8.667], [6.499, 6.997, 12.468], [10.237, 1.318, 6.316], [4.69, 3.814, 15.314], [1.345, 0.432, 15.311], [9.165, 8.837, 12.888], [2.293, 5.456, 10.994], [8.426, 7.992, 5.819], [3.826, 1.869, 11.29], [5.462, 2.077, 11.62], [3.906, 7.888, 8.225], [3.605, 6.388, 11.187], [9.047, 0.356, 5.692], [1.273, 0.52, 8.702], [5.052, 3.951, 6.846], [8.095, 9.594, 6.193], [8.754, 8.41, 8.758], [5.811, 3.47, 10.848], [3.963, 7.98, 11.212], [3.179, 2.573, 9.958], [2.573, 0.771, 6.162], [4.541, 2.48, 7.296], [5.128, 10.182, 6.326], [2.664, 8.769, 11.804], [2.092, 1.829, 15.566], [7.971, 0.215, 10.921], [8.76, 1.522, 10.288], [6.711, 4.689, 10.292], [5.322, 8.141, 12.099], [4.994, 2.312, 14.793], [2.788, 4.1, 10.265], [1.621, 5.178, 12.409], [2.347, 10.496, 7.597], [5.493, 2.377, 13.177], [4.578, 6.407, 8.076], [9.31, 3.075, 10.235], [10.292, 2.833, 17.738], [6.505, 6.076, 11.089], [10.433, 3.38, 11.312], [7.896, 7.128, 8.244], [5.435, 1.147, 7.008], [3.135, 2.264, 6.5], [9.962, 4.317, 7.288], [8.49, 10.275, 12.409], [4.354, 2.448, 8.903], [2.32, 7.533, 7.986], [6.473, 6.124, 6.318], [8.878, 5.3, 6.565], [1.109, 0.936, 5.481], [4.17, 8.486, 9.697], [0.96, 6.769, 8.462], [9.624, 3.639, 8.735], [4.681, 8.892, 7.211], [5.628, 5.337, 7.469], [1.827, 1.842, 9.475], [3.78, 10.468, 5.402], [6.426, 0.824, 11.115], [1.215, 0.356, 12.366], [1.085, 9.887, 9.86], [5.746, 5.665, 21.587], [7.0, 2.163, 23.169], [8.576, 3.953, 18.164], [6.116, 2.106, 19.488], [8.469, 5.667, 21.774], [5.746, 2.163, 21.586], [5.708, 0.414, 23.543], [0.39, 9.33, 16.018], [5.707, 7.42, 23.543], [1.86, 9.62, 17.675], [2.414, 2.112, 17.152], [9.897, 5.728, 17.998], [0.454, 3.915, 23.535], [9.585, 7.415, 22.062], [1.821, 7.416, 19.369], [9.872, 7.418, 20.002], [7.343, 5.793, 17.881], [3.413, 0.44, 18.286], [8.502, 0.14, 18.189], [7.003, 9.162, 23.169], [7.017, 0.295, 19.679], [3.221, 2.166, 21.783], [5.749, 9.16, 21.585], [9.583, 3.915, 22.061], [0.454, 0.414, 23.536], [7.119, 7.37, 19.887], [8.47, 9.164, 21.775], [4.549, 4.023, 19.909], [4.682, 2.144, 18.089], [4.333, 7.418, 22.073], [7.68, 2.043, 17.984], [8.15, 7.413, 23.592], [2.895, 3.915, 23.595], [4.537, 9.33, 17.882], [5.707, 3.917, 23.544], [9.288, 0.29, 16.4], [8.148, 3.915, 23.587], [1.745, 9.164, 23.168], [9.843, 3.918, 19.964], [0.453, 7.415, 23.536], [1.695, 7.941, 15.577], [1.892, 0.599, 19.639], [5.871, 5.71, 19.453], [4.739, 5.486, 17.722], [0.655, 2.265, 19.442], [0.496, 5.659, 21.579], [7.369, 8.951, 17.93], [1.747, 5.663, 23.167], [7.002, 5.665, 23.168], [1.969, 3.78, 19.553], [4.551, 0.363, 19.979], [7.067, 3.927, 19.592], [9.584, 0.416, 22.063], [3.218, 9.168, 21.783], [2.894, 0.416, 23.598], [3.219, 5.667, 21.781], [0.493, 2.163, 21.581], [8.15, 0.414, 23.59], [4.334, 0.416, 22.074], [9.843, 0.4, 19.729], [8.535, 7.334, 18.492], [0.821, 9.167, 19.417], [5.838, 9.06, 19.441], [4.335, 3.918, 22.072], [4.618, 7.376, 19.911], [3.506, 3.927, 18.124], [3.513, 1.536, 14.726], [0.495, 9.16, 21.581], [8.466, 2.164, 21.774], [1.747, 2.165, 23.167], [2.893, 7.415, 23.596], [0.867, 5.642, 19.396], [3.814, 5.325, 13.827], [8.223, 1.939, 15.503], [6.13, 1.493, 15.499], [1.333, 3.057, 14.837], [8.082, 7.588, 12.532], [3.059, 7.493, 17.454], [9.623, 8.814, 14.397], [2.847, 9.738, 14.075], [9.976, 5.68, 11.796], [9.956, 8.804, 17.881], [0.356, 4.599, 16.191], [6.405, 5.206, 15.859], [2.035, 5.295, 17.588], [8.452, 4.103, 16.095], [1.491, 2.508, 12.645]]}, "structure_after_r2SCAN": {"cell_angstrom": [10.5, 10.5, 29.0], "elements": "O O Si O O O O O O O Si O O O Si Si O O Si Si O O Si Si O O Si O Si Si O Si Si Si Si Si O Si Si O Si O Si O O O O O Si O O O O O O Si O O O O O O O Si O O Si O O O O O O Hf Hf Hf O O O Hf O O O O O Hf O O O Hf Hf Hf O O O Hf O O O O O Hf O O O O O O O Hf O O O O Hf O Hf O O Hf Hf O O O Hf O O O O O Hf O Hf Hf Hf Hf O Hf O O O Hf O Hf Na Ca O O O Ca O Na Ca O Ca Ca O O Ca", "tags": "101000101101001011110110100000111000111111111010111100001000001000010111221122212111221111121222212112122121221211111212211122222221111211122221111111111111111", "positions_angstrom": [[8.329, 9.252, 10.119], [10.096, 2.97, 6.326], [1.167, 9.54, 11.435], [10.276, 7.886, 8.449], [8.275, 9.634, 7.806], [0.673, 5.413, 7.568], [8.233, 4.276, 10.712], [6.567, 9.819, 5.661], [1.136, 6.183, 10.01], [10.432, 8.455, 11.783], [7.968, 6.648, 6.675], [6.007, 6.251, 13.764], [10.433, 0.871, 7.871], [6.603, 4.826, 8.667], [6.426, 6.985, 12.438], [10.237, 1.318, 6.316], [4.586, 3.734, 15.106], [1.397, 0.233, 15.159], [9.13, 8.765, 12.82], [2.283, 5.46, 11.007], [8.426, 7.992, 5.819], [3.873, 1.784, 11.252], [5.508, 2.007, 11.554], [3.906, 7.888, 8.225], [3.584, 6.409, 11.057], [9.047, 0.356, 5.692], [1.273, 0.52, 8.702], [5.052, 3.951, 6.846], [8.095, 9.594, 6.193], [8.754, 8.41, 8.758], [5.844, 3.409, 10.796], [3.925, 7.993, 11.171], [3.196, 2.544, 9.976], [2.573, 0.771, 6.162], [4.541, 2.48, 7.296], [5.128, 10.182, 6.326], [2.619, 8.76, 11.766], [2.04, 1.685, 15.365], [8.005, 0.207, 10.912], [8.801, 1.538, 10.325], [6.706, 4.669, 10.294], [5.274, 8.148, 12.058], [4.905, 2.223, 14.639], [2.779, 4.041, 10.382], [1.621, 5.275, 12.438], [2.347, 10.496, 7.597], [5.634, 2.253, 13.106], [4.578, 6.407, 8.076], [9.325, 3.103, 10.253], [10.244, 2.657, 17.557], [6.428, 6.042, 11.073], [10.459, 3.438, 11.305], [7.896, 7.128, 8.244], [5.435, 1.147, 7.008], [3.135, 2.264, 6.5], [9.962, 4.317, 7.288], [8.483, 10.238, 12.404], [4.354, 2.448, 8.903], [2.32, 7.533, 7.986], [6.473, 6.124, 6.318], [8.878, 5.3, 6.565], [1.109, 0.936, 5.481], [4.162, 8.538, 9.669], [0.96, 6.769, 8.462], [9.624, 3.639, 8.735], [4.681, 8.892, 7.211], [5.628, 5.337, 7.469], [1.837, 1.837, 9.471], [3.78, 10.468, 5.402], [6.449, 0.764, 11.002], [1.103, 0.357, 12.264], [1.081, 9.855, 9.808], [5.674, 5.508, 21.391], [6.929, 2.006, 22.973], [8.504, 3.783, 17.999], [6.086, 1.915, 19.313], [8.397, 5.511, 21.578], [5.675, 2.007, 21.39], [5.637, 0.258, 23.347], [0.432, 9.156, 15.888], [5.635, 7.263, 23.347], [1.834, 9.429, 17.523], [2.427, 1.97, 16.92], [9.837, 5.56, 17.806], [0.382, 3.759, 23.339], [9.514, 7.259, 21.866], [1.755, 7.245, 19.211], [9.811, 7.263, 19.802], [7.291, 5.614, 17.709], [3.383, 0.293, 18.099], [8.485, -0.043, 17.988], [6.931, 9.005, 22.973], [7.008, 0.119, 19.485], [3.15, 2.01, 21.587], [5.678, 9.004, 21.389], [9.512, 3.759, 21.865], [0.383, 0.258, 23.34], [7.068, 7.216, 19.692], [8.399, 9.008, 21.579], [4.465, 3.921, 19.72], [4.634, 2.009, 17.947], [4.261, 7.262, 21.877], [7.644, 1.864, 17.781], [8.079, 7.257, 23.396], [2.824, 3.759, 23.399], [4.516, 9.203, 17.666], [5.636, 3.761, 23.348], [9.284, 0.126, 16.189], [8.076, 3.759, 23.391], [1.674, 9.008, 22.972], [9.764, 3.762, 19.761], [0.382, 7.259, 23.34], [1.787, 7.808, 15.354], [1.858, 0.461, 19.438], [5.808, 5.555, 19.269], [4.682, 5.332, 17.513], [0.591, 2.093, 19.278], [0.425, 5.503, 21.383], [7.331, 8.789, 17.726], [1.675, 5.507, 22.971], [6.931, 5.509, 22.972], [1.895, 3.614, 19.365], [4.521, 0.193, 19.775], [6.997, 3.748, 19.402], [9.512, 0.26, 21.867], [3.147, 9.011, 21.587], [2.823, 0.26, 23.402], [3.148, 5.51, 21.585], [0.422, 2.007, 21.385], [8.078, 0.258, 23.394], [4.263, 0.26, 21.878], [9.805, 0.232, 19.535], [8.478, 7.168, 18.302], [0.772, 8.996, 19.258], [5.801, 8.906, 19.244], [4.264, 3.761, 21.876], [4.555, 7.227, 19.67], [3.447, 3.776, 17.959], [3.408, 1.512, 14.393], [0.424, 9.004, 21.385], [8.395, 2.008, 21.578], [1.676, 2.008, 22.971], [2.822, 7.259, 23.4], [0.797, 5.475, 19.22], [3.422, 5.563, 14.189], [8.065, 1.748, 15.383], [5.921, 1.345, 15.452], [1.195, 2.881, 14.682], [8.012, 7.561, 12.438], [3.086, 7.318, 17.392], [9.63, 8.582, 14.297], [2.987, 9.517, 14.09], [9.984, 5.691, 11.875], [9.924, 8.639, 17.695], [0.27, 4.372, 16.069], [6.336, 5.067, 15.709], [1.977, 5.138, 17.401], [8.383, 3.928, 15.893], [1.562, 2.457, 12.551]]}, "run_times": ["melt and quench of 2 cells with the learned potential PET-MAD, 64 runs (159 atoms): 2,047 to 5,089 s each on 4 vCPUs (AMD EPYC, Intel Xeon).", "r²SCAN relaxation, 128 runs (159 atoms): 94 to 1,174 s each on 16 vCPUs (AMD EPYC, Intel Xeon).", "HSE06 single point, 4 runs (159 atoms): 416 to 817 s each on 16 vCPUs (AMD EPYC, Intel Xeon)."]}